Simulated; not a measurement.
{"formula": "BiScO3", "space_group": "R-3", "property": "relaxed structure and formation energy", "method": {"name": "r²SCAN", "program": "dft", "known_error": "On oxides and halides in our tests, it missed measured formation enthalpies by 0.07 eV per atom and volumes by 1% on average. Its competing phases and elements may have used any of our builds. Put on one zero, their energies agreed within 0.13 meV per atom in nine of ten, but about one magnetic run in fifty ended in another state."}, "notes": ["A learned potential took the relaxation's first steps, and DFT finished it. No distortion of lower symmetry was looked for, except any that an order of spins or orbitals brings, so the crystal may be unstable against one.", "The values with spin–orbit coupling rest on a further run, with no atom moved. All the others leave it out. In our tests on four compounds of Pb, formation energies lay 0.12 eV per atom below measured enthalpies on average without the coupling, and 0.03 below with it.", "The hull is built from a list of measured and predicted phases of these elements, in the same method. Most of those were relaxed by a learned potential and then loosely by DFT, which in a few left the potential's cell as it was.", "In our tests the cohesive energies of 22 transition metals missed by 0.4 eV per atom on average, and a compound carries its elements' errors in proportion.", "Without spin–orbit coupling, which lowers free atoms of Tl, Pb, Bi and Po, the cohesive energy is too high.", "The formation energy is relative to rhombohedral Bi, hcp Sc (ferromagnetic in r²SCAN, unlike the real metal; the moments lower that metal by about 40 meV per Sc atom) and O₂ molecules.", "With spin–orbit coupling a gap in r²SCAN is usually too narrow, so it needn't be nearer the real one than the gap without."], "structure": {"cell": {"a": 5.714, "c": 14.603}, "sites": [["Bi", "6c", 0, 0, 0.1378], ["Sc", "6c", 0, 0, 0.3538], ["O", "18f", 0.0296, 0.4152, 0.9178]], "relaxed_in": "r²SCAN", "before_relaxation": {"source": "a calculated one from the Alexandria database", "space_group": "R-3", "cell": {"a": 5.719, "c": 15.08}, "sites": [["Bi", "6c", 0, 0, 0.1384], ["Sc", "6c", 0, 0, 0.3519], ["O", "18f", 0.0265, 0.4018, 0.9206]]}}, "values": {"formation_energy_eV_per_atom": -2.477, "energy_above_hull_meV_per_atom": 93, "cohesive_energy_eV_per_atom": 5.44, "band_gap_eV": 2.78, "gap_is_direct": true, "least_direct_gap_eV": 2.78, "density_g_per_cm3": 7.28, "volume_Å3_per_atom": 13.77, "magnetic_order": "none", "formation_energy_with_spin_orbit_eV_per_atom": -2.381, "band_gap_with_spin_orbit_eV": 2.48, "least_direct_gap_with_spin_orbit_eV": 2.48, "dimensions_of_bonding": 3, "is_polar": false, "nearest_neighbours_Å": {"Sc–O": 2.09, "Bi–O": 2.31}, "neighbours": {"Bi": "6 O (3 at 2.31 and 3 at 2.43 Å)", "Sc": "6 O (3 at 2.09 and 3 at 2.20 Å)", "O": "2 Sc at 2.09 and 2.20 Å and 2 Bi at 2.31 and 2.43 Å"}, "shortest_distances_of_other_pairs_Å": {"Bi–Sc": 3.15, "Sc–Sc": 3.35, "Bi–Bi": 3.41}, "lowest_mixture_of_other_formulas": [{"formula": "Bi2O3", "space_group": "P2_1/c", "share_of_atoms": 0.5, "formation_energy_eV_per_atom": -1.284, "structure_is_from": "the Materials Project"}, {"formula": "Sc2O3", "space_group": "Ia-3", "share_of_atoms": 0.5, "formation_energy_eV_per_atom": -3.857, "structure_is_from": "the Materials Project"}], "energy_above_that_mixture_meV_per_atom": 93}, "measured": ["Measured on ScBiO3 (C2): volume 13.73 Å³/atom (diffraction)."], "notes_on_the_results": {"notes": ["Through its 6 O, Bi shares a face with 1 Sc, edges with 3 Bi, and corners with 9 Sc. Through its 6 O, Sc shares a face with 1 Bi, edges with 3 Sc, and corners with 9 Bi.", "Another structure of this formula, one from the Materials Project in space group C2/c, lies 68 meV per atom below the crystal. That structure has a formation energy of −2.545 eV per atom and 13.8 Å³ per atom, and is listed with 20 atoms in its primitive cell. On its own mesh of k-points, that structure's gap is 3.2 eV in r²SCAN.", "No moments survive from a start with parallel spins.", "The band gap is direct, at the zone-boundary point k = (0, 0, 1.5). Here k is in the reciprocal axes of the conventional cell.", "Without spin–orbit coupling, a wide gap in r²SCAN of an oxide of Bi is typically within about 10% of the measured edge of absorption."]}, "run_times": {"relaxation_and_ground_state": ["The learned potential PET-MAD, first guess at the structure, which DFT may not use (10 atoms): 11 s on 4 vCPUs (AMD EPYC).", "r²SCAN single point, 3 runs (10 atoms): from 5 s (50 k-points) to 13 s (7×7×7 k-mesh) on 4 vCPUs (AMD EPYC), summing to 28 s.", "r²SCAN relaxation (10 atoms, 4×4×4 k-mesh, 7 steps): 8 s on 4 vCPUs (AMD EPYC).", "r²SCAN single point with band energies, 2 runs (10 atoms, 4×4×4 k-mesh): 10 s (bands at 26 k-points) and 13 s (bands at 82 k-points) on 4 vCPUs (AMD EPYC).", "r²SCAN+SOC single point with band energies (10 atoms, 50 k-points, bands at 9 k-points): 11 s on 4 vCPUs (AMD EPYC).", "r²SCAN+SOC single point with band energies (10 atoms, 50 k-points, with a search for the band edges over many further k-points): 10 s on 16 vCPUs (AMD EPYC).", "Together these used 8.1 vCPU-minutes."]}}